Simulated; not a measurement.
{"material": "amorphous Sb₂₄As₁₈Se₅₈", "nominal_atomic_percent": {"As": 18.0, "Sb": 24.0, "Se": 58.0}, "how_its_cells_were_made": "A learned potential (a NEP) cooled 6 melts of about 100 atoms (starting temperature 1200 K) at 0.7 K/ps, under 0.3 GPa, and another, PET-MAD, annealed them. VASP, in r²SCAN+rVV10 without spin, then relaxed each glass's atoms and volume at 0 K. The melts were cooled under a load, which was chosen to bring six trial glasses near their measured densities. So fast a quench leaves more disorder than a real glass has, and the composition may really crystallise or unmix.", "cell": "Number 4 of 6. One cell's values scatter about the glass's.", "atoms_in_the_cell": {"As": 18, "Sb": 24, "Se": 58}, "structure": {"method": "A learned potential's quench, last relaxed in r²SCAN+rVV10 by our DFT code.", "cubic_cell_side_angstrom": 14.477, "positions_angstrom": {"As": [[12.33, 6.41, 13.62], [3.55, 5.38, 11.15], [7.32, 2.11, 1.55], [12.78, 0.53, 0.06], [1.95, 4.68, 9.43], [4.98, 6.27, 8.07], [9.76, 5.37, 6.08], [9.75, 13.25, 10.04], [10.27, 3.03, 8.72], [8.71, 6.81, 7.84], [6.43, 4.98, 4.98], [2.7, 8.94, 6.11], [11.24, 1.94, 11.76], [10.88, 2.71, 2.38], [11.76, 2.18, 5.82], [10.62, 12.19, 6.29], [0.47, 6.66, 1.8], [7.61, 4.61, 1.52]], "Sb": [[2.31, 3.84, 3.9], [12.36, 9.66, 12.43], [3.5, 10.36, 13.53], [5.23, 13.5, 7.5], [13.25, 4.94, 4.85], [7.93, 13.35, 4.13], [1.02, 11.64, 4.23], [1.16, 8.53, 11.19], [9.51, 9.78, 3.85], [14.1, 4.77, 12.15], [1.81, 1.33, 0.4], [4.11, 2.66, 11.13], [5.09, 14.16, 13.38], [0.03, 11.55, 0.48], [1.18, 1.21, 4.48], [8.97, 9.52, 10.41], [13.85, 7.34, 7.99], [5.1, 7.23, 0.72], [5.92, 10.98, 1.78], [8.73, 5.94, 11.76], [5.14, 1.74, 5.25], [13.17, 13.94, 8.35], [1.55, 12.79, 11.2], [6.55, 9.69, 7.38]], "Se": [[11.56, 14.05, 11.43], [12.09, 11.64, 14.09], [11.26, 11.77, 8.86], [1.67, 4.55, 1.49], [7.16, 8.7, 1.34], [2.76, 1.18, 6.51], [8.88, 8.34, 12.71], [5.17, 13.6, 4.77], [10.54, 12.1, 3.56], [3.11, 10.69, 10.93], [14.37, 1.1, 12.83], [11.52, 6.81, 5.33], [3.04, 13.46, 0.29], [12.56, 6.14, 1.53], [3.92, 2.5, 13.72], [7.5, 13.05, 1.57], [13.97, 10.46, 10.46], [13.39, 6.85, 10.57], [3.83, 4.17, 7.97], [1.72, 2.36, 10.21], [4.55, 8.14, 12.8], [10.33, 6.39, 9.56], [7.81, 1.94, 3.87], [7.43, 12.13, 7.8], [14.47, 8.76, 13.7], [14.09, 4.84, 7.3], [7.08, 10.75, 4.36], [0.54, 6.74, 4.21], [10.32, 9.79, 6.34], [5.82, 11.5, 13.42], [1.22, 13.17, 8.67], [12.85, 2.77, 0.99], [14.19, 13.93, 1.73], [9.08, 2.26, 10.65], [8.98, 11.75, 11.77], [0.68, 10.21, 6.36], [6.57, 5.23, 13.92], [10.33, 0.96, 7.34], [12.93, 12.79, 5.96], [8.36, 6.3, 4.38], [12.41, 2.9, 9.85], [5.51, 4.84, 2.76], [6.44, 1.29, 7.56], [3.43, 1.71, 2.81], [9.54, 1.49, 0.78], [1.9, 5.84, 12.85], [11.59, 0.86, 3.85], [10.51, 4.81, 13.31], [3.96, 14.1, 11.0], [4.04, 10.51, 7.39], [3.0, 8.76, 2.13], [4.95, 6.77, 5.67], [1.89, 7.75, 8.44], [6.48, 8.99, 9.92], [13.95, 1.67, 6.71], [3.38, 10.29, 3.87], [14.08, 10.2, 2.68], [7.1, 5.06, 8.28]]}}, "density": {"method": "The volume that VASP's r²SCAN+rVV10 gave after the learned potential's quench.", "known_error": "It was about 4% under the measured density in 32 chalcogenide glasses and films.", "g_per_cm3": 4.84}, "thermal_conductivity": {"method": "Calculated by the harmonic theory of Allen and Feldman, in r²SCAN+rVV10 without spin, by our plane-wave PAW DFT code. That relaxed the cell's atoms again at its volume, to 0.003 eV/Å, and found its force constants by perturbation theory, at 300 eV and Γ. They were interpolated to 4×4×4 wavevectors, with the long-ranged forces of the Born charges. A mode's diffusivity sums its couplings to the others by the heat flux, and we gave that sum's delta function a Gaussian's standard deviation of 0.35 meV, which is four spacings of the lower half of the modes. The modes have Bose–Einstein statistics, and the structure is frozen at every temperature. Anharmonicity, the long free paths of sound waves, any electrons' heat and a film's interfaces are left out.", "known_error": "It usually reads low, and it failed its check on changes. For about 35 chalcogenide glasses and films at room temperature, it gave a median of about 0.75 of the measured value, and 0.6 to 1.15 for eight in ten. Most bulk selenides read about 0.7, as did Ge₂Sb₂Te₅, the best-measured film, while one laboratory's films and two Te-rich glasses mostly read high. It followed the changes among bulk Ge–Ga–Se glasses, but among like tellurides it did worse than assuming none. Other temperatures are unchecked, and many such glasses soften or crystallise below 600 K.", "cautions": ["Some of these results are doubtful; see the notes after them."], "at_300_k_w_per_m_k": 0.168, "along_x_y_and_z_at_300_k_w_per_m_k": [0.149, 0.161, 0.194], "by_temperature_w_per_m_k": {"100 K": 0.152, "150 K": 0.161, "200 K": 0.165, "250 K": 0.167, "300 K": 0.168, "400 K": 0.169, "500 K": 0.169, "600 K": 0.17}, "notes_on_the_results": {"cautions": ["In this cell, some interpolated modes away from Γ are imaginary, and are left out."]}}, "dielectric_response": {"method": "Perturbation theory in r²SCAN+rVV10 by our DFT code, on one shifted k-point, with the ions' part from the harmonic modes at Γ. One soft mode can dominate that part in a cell.", "known_error": "These weren't checked against measurements, and defect levels in a quenched cell's gap can inflate them. In 99 chalcogenide cells the electronic constant was a median 6% above that of a method in VASP, and the static one 9%.", "electronic_dielectric_constant": 9.52, "static_dielectric_constant": 25.1, "mean_born_charges_e": {"As": 1.66, "Sb": 2.88, "Se": -1.71}}, "run_times": ["r²SCAN+rVV10 relaxation, perturbation theory with a field and Allen–Feldman sums in our DFT code (100 atoms): 1,133 s on 16 vCPUs (AMD EPYC)."]}